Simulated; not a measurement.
{"formula": "Mg3Ir2CuIn3", "space_group": "P-62m", "property": "optical response and colour of a metal", "method": {"name": "r²SCAN", "program": "dft", "known_error": "In our tests on 21 metals, its reflectance near 633 nm missed the measured one by 4 percentage points in the median, but by 19 to 28 in copper, TiN and AuAl₂, and in an earlier test by 38 in VN."}, "notes": ["The spectrum is that of independent particles, without local fields or spin–orbit coupling. The free electrons' damping isn't calculated, but taken as 0.1 eV. The transitions between bands are smeared by 0.1 eV, and their lifetimes, which would smooth peaks and dips, are left out.", "A reflectance is a flat surface's at normal incidence, and the colour is that of its mirror reflection in daylight. They and ε are means over polarisations. The film is free-standing and has that mean ε, and the sunlight is AM1.5G. The sphere is far smaller than the wavelength, and a value for a range is a mean over photon energy.", "The lowest plasmon is taken as the first energy at which ε₁ rises through zero with an ε₂ under 2, or under 5 if that zero is sharp. The strongest peak of energy loss can lie far higher. Over 8 eV ε₁ often grazes zero, so the plasmon can be many eV wide, and another zero could have counted. Its energy hasn't been tested against measurement."], "structure": {"cell": {"a": 7.646, "c": 3.141}, "sites": [["Mg", "3f", 0.3889, 0, 0], ["Ir", "2d", "1/3", "2/3", 0.5], ["Cu", "1a", 0, 0, 0], ["In", "3g", 0.7148, 0, 0.5]], "relaxed_in": "r²SCAN", "starting_structure": "a calculated one from the Alexandria database"}, "values": {"unscreened_plasma_energy_of_free_electrons_eV": 4.9, "least_unscreened_plasma_energy_over_polarisations_eV": 4.44, "polarisation_of_plasmon_and_onset": "across c", "lowest_plasmon_eV": 13.85, "interband_onset_eV": null, "reflectance_percent": {"450 nm": 53, "550 nm": 62, "633 nm": 70, "650 nm": 71}, "permittivity_at_633_nm": {"ε1": -13, "ε2": 15}, "interband_ε2": {"0.5 eV": 108, "0.75 eV": 55, "1 eV": 50, "1.25 eV": 37, "1.5 eV": 26, "2 eV": 14, "3 eV": 13, "5 eV": 5.9}, "plasmonic_quality_−ε1/ε2_at_633_nm": 0.87, "colour_CIELAB": {"L*": 83, "a*": 3, "b*": 9, "C*": 10}, "sunlight_absorbed_by_an_opaque_piece_percent": 32, "daylight_through_a_10_nm_film_percent": 31, "width_of_hyperbolic_range_eV": 0.0, "absorption_of_a_small_sphere_in_water_um2_per_um3": {"400 to 700 nm": 19, "700 to 1350 nm": 3.5}, "mean_interband_ε2_from_800_to_2500_nm": 50}, "ground_state": {"method": "r²SCAN", "program": "dft", "energy_above_hull_meV_per_atom": 76, "magnetic_order": "none"}, "notes_on_the_results": {"notes": ["The free electrons' plasma energy is 4.90 eV (5.1 across c and 4.4 along c). The plasmon is given for light polarised across c, where the crystal conducts best. With the transitions between bands, the lowest plasmon lies at 13.85 eV, where that polarisation's ε₁ rises through zero and ε₂, with the free electrons' part, is 0.89.", "For light polarised across c, the ε₂ of the transitions between bands is already over 1 at 0.3 eV, the lowest energy that is looked at, so no onset is given. A clear window, in which it stays under 1 just above the plasmon, is looked for only where the plasmon lies under 5 eV.", "At 633 nm, by axis, ε is −17 + 13i across c and −4.7 + 18i along c. Depending on the polarisation, it reflects 76% across c and 57% along c, a contrast of 19 points.", "The absorption of a small sphere of it in water has no strong, clear peak between 0.5 and 5 eV, but rises to 89 μm² per μm³ by 5 eV. The sphere's plasmon needs ε₁ near −3.5 and a small ε₂."]}, "run_times": {"this_property": ["r²SCAN single point with independent-particle optics (9 atoms, 504 k-points, 121 bands, k·p interpolation between the k-points): 1.9 min on 4 vCPUs (AMD EPYC)."]}}